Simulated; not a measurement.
{"formula": "Cs2Al2Si3O10", "space_group": "Fdd2", "property": "Seebeck coefficient against doping and temperature", "of": {"carriers": "electrons"}, "method": {"name": "Boltzmann equation at a constant relaxation time, on r²SCAN's bands with spin–orbit coupling", "program": "The DFT code and BoltzTraP2 26.3.1", "known_error": "In our only tests with gaps over 1 eV in r²SCAN, on three oxides and TiCoSb, whose gaps reach 2.2 eV, it fell short of all 14 measured coefficients, typically by a third. Our checks add no k-points between the lines that a note describes, so a value can occasionally be off by several times what they show, above all where many bands cross near an edge, as in a supercell."}, "notes": ["Each mass is that of one parabolic band with as many electrons and the same conductivity or Seebeck coefficient.", "The values without an axis are for grains of all orientations side by side.", "While one sign of carrier conducts, the coefficient depends on how the relaxation time changes with energy, and not on its length. The second set of values has scattering in proportion to the density of states, which in doped crystals missed measurements by more, nearly always falling short, and sometimes had the wrong sign.", "The highest power factor is sought among the dopings of 10¹⁷ to 10²¹ per cm³ that give the coefficient the carriers' own sign, and leave the Fermi level within 0.5 eV of the gap.", "Doping only moves the Fermi level in the static crystal's bands, which is crude at 10²¹ per cm³. Phonon drag and polarons are left out, and whether the crystal can be so doped or so heated isn't calculated.", "The remaining notes are on the crystal's structure and ground state.", "The gap in r²SCAN is typically 20 to 30% too narrow, by our tests."], "structure": {"cell": {"a": 17.916, "b": 19.001, "c": 6.565}, "sites": [["Cs", "16b", 0.0447, 0.1932, 0], ["Al", "16b", 0.0442, 0.0892, 0.494], ["Si", "8a", 0, 0, 0.8777], ["Si", "16b", 0.0965, 0.4608, 0.7532], ["O", "16b", 0.0455, 0.0564, 0.7432], ["O", "16b", 0.0471, 0.4132, 0.9041], ["O", "16b", 0.0595, 0.4579, 0.5229], ["O", "16b", 0.0702, 0.1781, 0.4876], ["O", "16b", 0.1027, 0.0414, 0.3305]], "relaxed_in": "r²SCAN", "starting_structure": "a calculated one from the Materials Project"}, "values": {"net_doping_per_cm3": [1e+18, 1e+19, 1e+20, 1e+21], "seebeck_coefficient_microvolt_per_K": {"300 K": [-393, -203, -63, null], "600 K": [-482, -287, -116, null], "900 K": [-536, -339, -157, null]}, "seebeck_coefficient_with_scattering_by_density_of_states_microvolt_per_K": {"300 K": [-348, -163, -41, null], "600 K": [-436, -242, -81, null], "900 K": [-487, -292, -115, null]}, "seebeck_coefficient_by_axis_microvolt_per_K": {"a": {"300 K": [null, -203, -63, null], "600 K": [-482, -287, -115, null], "900 K": [-536, -339, -157, null]}, "b": {"300 K": [null, null, -63, null], "600 K": [-483, -287, -116, null], "900 K": [-536, -339, -157, null]}, "c": {"300 K": [-392, -203, -63, null], "600 K": [-482, -287, -116, null], "900 K": [-536, -339, -157, null]}}, "conductivity_over_relaxation_time_1e18_per_ohm_m_s": {"300 K": [0.061, 0.61, 5.8, null], "600 K": [0.059, 0.59, 5.8, null], "900 K": [0.058, 0.58, 5.6, null]}, "conductivity_over_relaxation_time_by_axis_1e18_per_ohm_m_s": {"a": {"300 K": [null, 0.6, 5.8, null], "600 K": [0.059, 0.59, 5.7, null], "900 K": [0.058, 0.58, 5.6, null]}, "b": {"300 K": [null, null, 5.8, null], "600 K": [0.059, 0.59, 5.7, null], "900 K": [0.058, 0.58, 5.6, null]}, "c": {"300 K": [0.061, 0.61, 5.9, null], "600 K": [0.06, 0.6, 5.8, null], "900 K": [0.058, 0.58, 5.7, null]}}, "fermi_level_above_the_conduction_band_bottom_eV": {"300 K": [-0.05, 0.02, 0.16, null], "600 K": [-0.16, -0.03, 0.15, null], "900 K": [-0.29, -0.11, 0.13, null]}, "conductivity_mass_in_electron_masses": {"300 K": [0.46, 0.47, 0.48, null], "600 K": [0.47, 0.48, 0.49, null], "900 K": [0.49, 0.49, 0.5, null]}, "seebeck_mass_in_electron_masses": {"300 K": [0.46, 0.46, 0.46, null], "600 K": [0.46, 0.46, 0.46, null], "900 K": [0.46, 0.46, 0.47, null]}, "highest_power_factor_over_relaxation_time_1e10_W_per_m_K2_s": {"300 K": 2.8, "600 K": 7.8, "900 K": 14}, "doping_at_that_power_factor_per_cm3": {"300 K": 3e+19, "600 K": 7e+19, "900 K": 1e+20}, "seebeck_coefficient_at_that_power_factor_microvolt_per_K": {"300 K": -129, "600 K": -135, "900 K": -134}, "gap_of_these_bands_eV": 5.56}, "ground_state": {"method": "r²SCAN", "program": "dft", "energy_above_hull_meV_per_atom": 13, "magnetic_order": "none"}, "notes_on_the_results": {"notes": ["The bands have a gap of 5.56 eV, against a gap of 5.56 eV without spin–orbit coupling.", "Within 0.3 eV of their bottom, the conduction bands have minima at Γ (one valley).", "The sums count the calculated bands' states within 1.2 eV of the band edges, with BoltzTraP2's limit on the Fermi function's argument (fd._FD_XMAX) set to 60. For the second set, our script finds the mean squared velocity at each energy in bins of 0.005 meV, on up to eight randomly shifted k-meshes.", "BoltzTraP2 interpolated the bands from 232 k-points that symmetry leaves distinct, and misses further points near the edges by about 1 meV. The crystal's lattice planes lie up to 9.5 Å apart, so each k-point near a band edge was put on a line of 12 across the zone, at right angles to those planes. As a check, the sums were repeated with lines of half as many, and with a Fourier series that is smoother from one line to the next, each time with other random shifts. That changes the given tables of Seebeck coefficients and conductivities by 5% or less, with a coefficient's size taken as at least 86 μV/K and at most 500. Any that it changes by over 5%, or doesn't give, is null, as is an axis's coefficient wherever its conductivity is. So is any mass or power factor that rests on one, or itself changes by over 10%, or whose best doping isn't settled.", "A Seebeck coefficient is also null where the Fermi level would lie over 0.5 eV beyond the gap, which wasn't calculated."]}, "run_times": {"this_property": ["r²SCAN+SOC single point with band energies, 3 runs (34 atoms, 24 k-points): from 68 s (bands at 20 k-points) to 2.8 min (bands at 59 k-points) on 16 vCPUs (Intel Xeon), summing to 5.2 min.", "r²SCAN+SOC single point with band energies (34 atoms, 24 k-points, bands at 154 k-points): 9.8 min on 16 vCPUs (Intel Xeon).", "BoltzTraP2, band interpolation and Boltzmann transport, 3 runs (34 atoms, 40 bands): from 22 s to 24 s (both of those: 232 irreducible k-points) on 4 vCPUs (AMD EPYC), summing to 68 s.", "BoltzTraP2, band interpolation and search for valleys (34 atoms, 40 bands, 84 irreducible k-points): 2 s on 4 vCPUs (AMD EPYC).", "Together these used 4.1 vCPU-hours."]}}